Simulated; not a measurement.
{"formula": "GaSbF6", "space_group": "C2/m", "property": "electric field gradients and quadrupole couplings", "method": {"name": "r²SCAN", "program": "dft", "known_error": "In our tests on 74 crystals, 83 quadrupole couplings of various elements lay typically 10% from the measured ones, and within 25% four times in five, though small ones can be far off."}, "notes": ["The gradients are for atoms at rest. Vzz is the tensor's principal value of largest size. A coupling is the size of eQVzz/h, for the isotope's tabulated quadrupole moment Q (Stone, IAEA, INDC(NDS)-0833, 2021). A site's number counts its element's sites in the structure's order.", "Spin–orbit coupling is left out, which can move the gradients at and beside Sb. In our tests it moved some heavy elements' by next to nothing, and Bi's in Bi₂Se₃ by over half.", "The remaining notes are on the crystal's structure and ground state.", "The gap of a halide in r²SCAN is typically 25 to 35% too narrow, by our tests."], "structure": {"cell": {"a": 9.471, "b": 5.776, "c": 5.498, "beta": 124.74}, "sites": [["Ga", "2a", 0, 0, 0], ["Sb", "2d", 0, 0.5, 0.5], ["F", "4i", 0.2297, 0, 0.1106], ["F", "8j", 0.0583, 0.2316, 0.2865]], "relaxed_in": "r²SCAN", "starting_structure": "a calculated one from the Alexandria database"}, "values": {"sites": {"Ga": {"Vzz_1e21_V_per_m2": 0.169, "asymmetry": 0.38, "isotope": "69Ga", "quadrupole_coupling_size_MHz": 0.699, "highest_NQR_line_MHz": 0.358}, "Sb": {"Vzz_1e21_V_per_m2": 1.02, "asymmetry": 0.08, "Vzz_axis": "at 50° to its shortest bond (to F)", "isotope": "121Sb", "quadrupole_coupling_size_MHz": 13.3, "highest_NQR_line_MHz": 4.0}, "F1": {"Vzz_1e21_V_per_m2": 12.0, "asymmetry": 0.24}, "F2": {"Vzz_1e21_V_per_m2": 13.0, "asymmetry": 0.08}}}, "ground_state": {"method": "r²SCAN", "program": "dft", "energy_above_hull_meV_per_atom": 98, "magnetic_order": "none"}, "notes_on_the_results": {"notes": ["By Löwdin's projections, Sb's p orbital along the axis of Vzz holds 0.40 electrons, and the two across it 0.41 each on average. These counts move charge from anions to cations, so they compare only between sites with like neighbours, and to about 0.03 electron. In our tests an imbalance of under 0.2 electron followed the gradient poorly."]}, "run_times": {"this_property": ["r²SCAN single point with electric field gradients (8 atoms, 7×7×7 k-mesh): 13 s on 4 vCPUs (AMD EPYC).", "r²SCAN single point (8 atoms, 7×7×7 k-mesh): 17 s on 4 vCPUs (AMD EPYC).", "Together these used 2.0 vCPU-minutes."]}}